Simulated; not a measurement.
{"formula": "RbGeIO6", "space_group": "P312", "property": "second-order optical susceptibility", "method": {"name": "r²SCAN perturbation theory to third order, for the electrons at low frequency with the ions held", "program": "The DFT code, with our own scripts for the figures over directions", "known_error": "In our tests on 17 crystals with gaps over 1.5 eV in r²SCAN, a main entry was typically 15% from the one measured with infrared light and at worst 3 times it, in NaNO₂, and small entries were far rougher."}, "notes": ["The response has local fields but no excitons, and keeps r²SCAN's own gap, which is about 3.5 eV on its k-mesh, though a mesh can miss the band edges.", "d is half of χ⁽²⁾, in Voigt's notation with x along a and z along c. Symmetry, and Kleinman's at low frequency, gives the entries that aren't listed, and all change sign in the inverted crystal.", "A powder's d is Kurtz and Perry's root mean square over orientations, which ignores phase matching. The largest d is a size, without its sign.", "Miller's ratio is the powder's d over the cube of the mean linear susceptibility.", "A direction in square brackets is a lattice vector's.", "The values leave out spin–orbit coupling.", "The remaining notes are on the crystal's structure and ground state.", "The gap in r²SCAN is typically 20 to 30% too narrow, by our tests."], "structure": {"cell": {"a": 5.035, "c": 6.434}, "sites": [["Rb", "1a", 0, 0, 0], ["Ge", "1d", "1/3", "2/3", 0.5], ["I", "1f", "2/3", "1/3", 0.5], ["O", "6l", 0.3835, 0.002, 0.6663]], "relaxed_in": "r²SCAN", "starting_structure": "a calculated one from the Materials Project"}, "values": {"powder_d_pm_per_V": 0.78, "largest_d_with_pump_and_harmonic_polarised_alike_pm_per_V": 1.14, "light_polarised_for_that_d": "along [1 −1 0]", "d_pm_per_V": {"d22": -1.14}, "refractive_indices_for_light_polarised": {"across c": 1.766, "along c": 1.538}, "miller_ratio_pm_per_V": 0.12}, "ground_state": {"method": "r²SCAN", "program": "dft", "energy_above_hull_meV_per_atom": 19, "magnetic_order": "none"}, "run_times": {"this_property": ["r²SCAN DFPT Raman tensors and χ⁽²⁾ with their ground state (9 atoms, 3×3×3 k-mesh, 4×4×4 k-mesh for the density and further k-points of its own for the field's response): 5 s on one H100 GPU."]}}